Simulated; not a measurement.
{"formula": "NbNiRh", "space_group": "Amm2", "property": "electric field gradients and quadrupole couplings", "method": {"name": "r²SCAN", "program": "our DFT code", "known_error": "In our tests on 74 crystals, 83 quadrupole couplings of various elements lay typically 10% from the measured ones, and within 25% four times in five, though small ones can be far off."}, "notes": ["The gradients are for atoms at rest. Vzz is the tensor's principal value of largest size. A coupling is the size of eQVzz/h, for the isotope's tabulated quadrupole moment Q (Stone, IAEA, INDC(NDS)-0833, 2021). A site's number counts its element's sites in the structure's order."], "caution": "Some of these results are doubtful; see the notes after them.", "values": {"sites": {"Nb1": {"Vzz_1e21_V_per_m2": 2.83, "asymmetry": 0.93, "Vzz_axis": "along b", "isotope": "93Nb", "quadrupole_coupling_size_MHz": 21.9, "highest_NQR_line_MHz": 3.38}, "Nb2": {"Vzz_1e21_V_per_m2": 1.06, "asymmetry": 0.48, "Vzz_axis": "along c", "isotope": "93Nb", "quadrupole_coupling_size_MHz": 8.2, "highest_NQR_line_MHz": 1.34}, "Ni1": {"Vzz_1e21_V_per_m2": 4.25, "asymmetry": 0.93, "isotope": "61Ni", "quadrupole_coupling_size_MHz": 16.7, "highest_NQR_line_MHz": 9.46}, "Ni2": {"Vzz_1e21_V_per_m2": 1.38, "asymmetry": 0.69, "isotope": "61Ni", "quadrupole_coupling_size_MHz": 5.41, "highest_NQR_line_MHz": 2.92}, "Rh1": {"Vzz_1e21_V_per_m2": 6.7, "asymmetry": 0.34}, "Rh2": {"Vzz_1e21_V_per_m2": 5.21, "asymmetry": 0.34}}}, "structure": {"cell": {"a": 4.246, "b": 2.994, "c": 13.26}, "sites": [["Nb", "2a", 0, 0, 0], ["Nb", "2b", 0.5, 0, 0.2147], ["Ni", "2a", 0, 0, 0.3415], ["Ni", "2b", 0.5, 0, 0.5485], ["Rh", "2a", 0, 0, 0.6698], ["Rh", "2b", 0.5, 0, 0.8788]], "relaxed_in": "r²SCAN", "starting_structure": "a calculated one from the Alexandria database"}, "ground_state": {"method": "r²SCAN", "program": "our DFT code", "energy_above_hull_meV_per_atom": 51, "magnetic_order": "none"}, "notes_on_the_results": {"notes": ["By Löwdin's projections, Nb1's d orbitals hold 4.31 electrons, and dxy + dx²−y² − (dxz + dyz)/2 − dz² is +0.03, with z along the axis of Vzz; Nb2's d orbitals hold 4.26 electrons, and dxy + dx²−y² − (dxz + dyz)/2 − dz² is +0.03, with z along the axis of Vzz. These counts move charge from anions to cations, so they compare only between sites with like neighbours, and to about 0.03 electron. A positive imbalance makes Vzz more positive, but uneven p orbitals, which aren't counted, often outweigh it.", "The gradient at Ni1 and Ni2 is less sure than the known error says. In our repeats of gradients over 0.3 × 10²¹ V/m² that passed our other checks, our DFT code's and VASP's sizes differed by over a quarter at 17 of 48 sites of Ni and 12 of 44 of Ir, against 4% of all others.", "At Ni1, Ni2, Rh1 and Rh2, a coarser mesh of k-points may change the gradient by up to a quarter, or by 0.04 × 10²¹ V/m² where it is small.", "Where the asymmetry is near 1, Vzz's sign and axis say little."]}, "run_times": {"this_property": ["Our DFT code, r²SCAN single point with electric field gradients (6 atoms, 4,800 k-points): 60 s on 16 vCPUs (Intel Xeon).", "Our DFT code, r²SCAN single point with electric field gradients (6 atoms, 2,304 k-points): 92 s on 4 vCPUs (Intel Xeon).", "Our DFT code, r²SCAN single point (6 atoms, 1,080 k-points): 49 s on 4 vCPUs (Intel Xeon).", "Together these used 25 vCPU-minutes."]}}